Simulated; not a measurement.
{"material": "amorphous Al₇₃Si₁₅Na₁₂ oxide", "family": "silicate glasses and oxynitrides", "design": {"base": "Al", "second": "Na", "second_percent": 12, "third": "Si", "third_percent": 15, "fourth": null, "fourth_percent": 0, "nitrogen": 0}, "nominal_atomic_percent": {"Al": 29.74, "Na": 4.89, "O": 59.27, "Si": 6.11}, "method": "One cell of this glass, which learned potentials quenched from the melt and DFT then relaxed. One cell's values scatter about the glass's. Springs kept the hot anions from pairing. So fast a quench leaves more disorder than a real glass has, and the composition may really crystallise or unmix. VASP then calculated the cells in r²SCAN+rVV10 at one k-point, without spin. A cell counts as relaxed if no force is over 0.15 eV/Å. A learned potential proposes how the ions follow a strain or a field, and directions in which it slides are pinned. That can leave one cell's modulus a fifth too high. The moduli are Voigt's averages, an upper bound. Neighbours are counted within 1.32 times the cation's usual distance to its three nearest anions, and their means are over the cations. The mean bond length averages each kind of bond's median. The formation energy is from the elements' crystals and molecules, whose runs had their own cutoff and k-meshes, with no correction. The electrons' responses are plain r²SCAN's. The spectrum is of independent electrons on a finer mesh, with the empty bands raised by HSE06's shift. Tauc's line is fitted where α is 30,000 to 200,000 per cm, and no gap is given where it ends well below the cells' lowest transitions. The index is at 633 nm, from ε∞ in a finite field, with that spectrum's dispersion.", "check_against_measurements": {"summary": "Against measurements on dense films and bulk glasses of oxides and oxynitrides, this method's mean error, and its root-mean-square error in a change, were: density 1% low and 5% (45 cases); Young's modulus 18% low and 21% (29 cases); index 1% high and 3% (34 cases); dielectric constant κ 3% low and 37% (76 cases); Tauc gap 13% low and 23% (31 cases, and 1 with no value). Over amorphous materials of all sorts, they were 1% high and 2% for 50 bond lengths, and 1% high and 13% for 53 coordination numbers. No formation energy or thermal conductivity was compared.", "properties": {"density": {"bar": "met", "least_change_taken_as_resolved": "12%"}, "Young's modulus": {"bar": "missed, with an error in a change of 21% (23% among films), against a bar of 11% and 64% for predicting no change", "least_change_taken_as_resolved": "26%"}, "refractive index": {"bar": "missed, with an error in a change of 4.1% among films, against a bar of 3.5% and 19% for predicting no change", "least_change_taken_as_resolved": "7%"}, "dielectric constant κ": {"bar": "missed, with an error in a change of 37% (45% among films), against a bar of 15% and 90% for predicting no change", "least_change_taken_as_resolved": "57%"}, "Tauc gap": {"bar": "missed, with an error in a change of 23%, against a bar of 9% and 39% for predicting no change", "least_change_taken_as_resolved": "26%"}, "mean bond length": {"bar": "missed, with an error in a change of 2.7% among films, against a bar of 2% and 22% for predicting no change", "least_change_taken_as_resolved": "4%"}, "mean coordination number": {"bar": "missed, with an error in a change of 13% (15% among films), against a bar of 10% and 69% for predicting no change", "least_change_taken_as_resolved": "17%"}}}, "atoms_in_the_cell": {"Al": 29, "Na": 5, "O": 58, "Si": 6}, "density_g_per_cm3": 2.859, "youngs_modulus_gpa": 101.581, "mean_coordination": 4.575, "mean_bond_length_angstrom": 1.893, "formation_energy_ev_per_atom": -3.064, "static_dielectric_constant": 7.505, "refractive_index": 1.613, "tauc_gap_ev": 5.585, "bulk_modulus_gpa": 70.005, "shear_modulus_gpa": 40.369, "electronic_dielectric_constant": 2.564, "hse06_gap_between_levels_at_gamma_ev": 5.383, "failures": [], "structure_from_the_learned_potential": {"cubic_cell_side_angstrom": 10.5, "positions_angstrom": {"Al": [[8.973, 6.64, 0.577], [7.169, 7.225, 8.743], [1.521, 6.537, 9.499], [7.262, 7.403, 3.601], [3.915, 7.243, 8.392], [0.027, 8.711, 10.472], [7.608, 9.464, 1.449], [5.243, 3.291, 1.786], [4.873, 9.918, 7.231], [1.988, 5.29, 7.222], [7.037, 4.332, 9.586], [4.644, 8.202, 2.677], [8.327, 2.287, 1.974], [9.581, 6.33, 3.269], [2.419, 9.504, 9.406], [0.006, 0.931, 5.106], [4.952, 4.751, 6.93], [4.684, 7.455, 5.5], [3.603, 0.765, 2.528], [3.266, 1.372, 10.483], [1.652, 6.386, 4.54], [6.098, 3.834, 4.294], [1.394, 3.405, 9.685], [10.302, 4.085, 5.189], [4.251, 4.452, 9.974], [0.514, 0.633, 8.324], [8.971, 2.434, 9.337], [0.663, 4.627, 2.133], [5.377, 9.193, 10.425]], "Na": [[2.425, 2.191, 6.499], [2.331, 9.56, 5.23], [7.666, 2.1, 6.682], [1.709, 8.326, 2.285], [10.074, 8.033, 7.461]], "O": [[3.663, 9.586, 2.974], [3.742, 6.843, 2.086], [7.704, 6.36, 7.337], [1.186, 4.845, 8.733], [8.732, 0.719, 4.859], [2.136, 1.181, 1.574], [8.699, 4.239, 5.863], [3.897, 1.757, 3.919], [0.6, 0.259, 6.61], [8.059, 6.558, 2.302], [0.94, 3.706, 0.781], [1.897, 8.11, 10.437], [10.382, 6.13, 1.615], [7.696, 0.61, 2.29], [5.576, 7.338, 3.935], [10.013, 1.878, 2.305], [6.922, 10.149, 10.353], [2.204, 0.751, 9.11], [6.879, 3.097, 2.869], [3.046, 7.32, 4.904], [3.886, 10.096, 10.478], [10.265, 7.009, 9.753], [5.468, 8.832, 6.082], [3.579, 9.03, 8.115], [5.933, 8.678, 1.548], [6.233, 0.23, 7.993], [0.474, 2.565, 5.363], [0.196, 2.303, 8.952], [7.672, 6.011, 9.988], [5.675, 2.7, 5.565], [0.479, 9.52, 8.98], [6.28, 5.067, 5.576], [8.827, 8.455, 0.68], [6.144, 0.427, 4.443], [8.315, 2.914, 0.379], [8.304, 6.577, 4.78], [0.277, 9.943, 1.27], [7.809, 9.055, 3.41], [0.355, 7.339, 3.943], [4.684, 6.5, 6.978], [7.974, 3.466, 8.414], [0.931, 5.343, 5.798], [3.165, 2.999, 9.665], [4.584, 1.694, 1.328], [3.415, 6.002, 9.627], [0.912, 0.235, 3.737], [4.817, 4.517, 3.296], [8.762, 0.761, 8.705], [8.027, 8.734, 8.425], [10.027, 4.584, 3.52], [3.644, 4.291, 1.249], [5.496, 4.512, 8.556], [2.084, 6.979, 7.792], [2.111, 5.169, 3.197], [5.843, 4.033, 0.349], [3.303, 4.254, 6.725], [4.088, 0.665, 6.258], [5.539, 7.834, 9.269]], "Si": [[0.633, 0.713, 2.187], [7.823, 5.567, 5.994], [7.618, 0.11, 3.893], [7.527, 10.212, 8.805], [4.932, 1.333, 5.064], [3.596, 5.307, 2.475]]}}, "structure_relaxed_by_dft": {"cubic_cell_side_angstrom": 10.501, "positions_angstrom": {"Al": [[8.972, 6.641, 0.57], [7.174, 7.228, 8.737], [1.52, 6.539, 9.5], [7.257, 7.394, 3.593], [3.913, 7.249, 8.396], [0.024, 8.712, 10.473], [7.606, 9.463, 1.449], [5.246, 3.294, 1.784], [4.865, 9.923, 7.24], [1.983, 5.295, 7.216], [7.037, 4.335, 9.591], [4.642, 8.202, 2.68], [8.324, 2.291, 1.978], [9.578, 6.324, 3.257], [2.411, 9.513, 9.414], [0.011, 0.921, 5.106], [4.95, 4.756, 6.936], [4.681, 7.452, 5.5], [3.61, 0.769, 2.537], [3.275, 1.375, 10.487], [1.646, 6.383, 4.536], [6.096, 3.834, 4.298], [1.405, 3.399, 9.675], [10.299, 4.079, 5.185], [4.258, 4.458, 9.976], [0.511, 0.636, 8.326], [8.975, 2.446, 9.335], [0.658, 4.61, 2.125], [5.375, 9.192, 10.431]], "Na": [[2.422, 2.191, 6.504], [2.343, 9.559, 5.262], [7.674, 2.102, 6.681], [1.712, 8.354, 2.303], [10.079, 8.02, 7.479]], "O": [[3.672, 9.593, 2.983], [3.737, 6.846, 2.091], [7.72, 6.371, 7.332], [1.196, 4.845, 8.732], [8.736, 0.713, 4.864], [2.141, 1.179, 1.583], [8.695, 4.231, 5.852], [3.896, 1.765, 3.928], [0.612, 0.257, 6.611], [8.059, 6.563, 2.289], [0.948, 3.687, 0.775], [1.893, 8.113, 10.44], [10.374, 6.107, 1.601], [7.702, 0.61, 2.288], [5.574, 7.338, 3.937], [10.011, 1.88, 2.317], [6.921, 10.147, 10.357], [2.194, 0.764, 9.129], [6.884, 3.101, 2.872], [3.045, 7.305, 4.905], [3.889, 10.1, 10.476], [10.267, 7.009, 9.749], [5.445, 8.843, 6.077], [3.573, 9.032, 8.12], [5.932, 8.676, 1.55], [6.233, 0.234, 7.988], [0.478, 2.559, 5.35], [0.195, 2.313, 8.933], [7.671, 6.015, 9.983], [5.688, 2.695, 5.572], [0.48, 9.526, 8.985], [6.274, 5.069, 5.583], [8.828, 8.458, 0.677], [6.141, 0.424, 4.437], [8.321, 2.918, 0.38], [8.301, 6.563, 4.766], [0.274, 9.953, 1.263], [7.801, 9.049, 3.411], [0.35, 7.33, 3.927], [4.69, 6.506, 6.985], [7.975, 3.477, 8.411], [0.921, 5.341, 5.796], [3.178, 3.001, 9.664], [4.587, 1.697, 1.333], [3.42, 6.009, 9.634], [0.919, 0.223, 3.739], [4.816, 4.513, 3.298], [8.763, 0.769, 8.71], [8.032, 8.739, 8.425], [10.026, 4.577, 3.516], [3.65, 4.296, 1.245], [5.496, 4.516, 8.561], [2.082, 6.982, 7.795], [2.104, 5.163, 3.192], [5.85, 4.043, 0.354], [3.301, 4.263, 6.717], [4.086, 0.67, 6.269], [5.545, 7.842, 9.265]], "Si": [[0.636, 0.715, 2.192], [7.822, 5.565, 5.992], [7.619, 0.107, 3.893], [7.528, 10.218, 8.808], [4.935, 1.333, 5.072], [3.593, 5.306, 2.477]]}}, "run_times": ["melt and quench on the learned potential PET-MAD-S 1.6 (with VASP's single points, to correct its pressure), 6 runs (98 to 103 atoms): 4,619 to 6,177 s each on 4 vCPUs (AMD EPYC).", "r²SCAN+rVV10 relaxation in VASP, 6 runs (98 to 103 atoms): 313 to 529 s each on 16 vCPUs (AMD EPYC).", "r²SCAN response to a field in VASP, 4 runs (98 to 103 atoms): 604 to 978 s each on 16 vCPUs (AMD EPYC).", "r²SCAN+rVV10 force constants in VASP, 4 runs (98 to 103 atoms): 688 to 2,220 s each on 16 vCPUs (AMD EPYC, Intel Xeon).", "r²SCAN+rVV10 elastic constants in VASP, 6 runs (98 to 103 atoms): 1,067 to 1,721 s each on 16 vCPUs (AMD EPYC, Intel Xeon).", "HSE06 levels in VASP, 4 runs (98 to 103 atoms): 123 to 163 s each on 16 vCPUs (AMD EPYC).", "r²SCAN optical spectrum in VASP, 4 runs (98 to 103 atoms): 564 to 753 s each on 16 vCPUs (AMD EPYC)."]}